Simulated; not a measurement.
{"formula": "SrZn2Bi2", "space_group": "P-3m1", "property": "orbital make-up of the electronic states", "method": {"name": "r²SCAN+rVV10, with Löwdin's projections of the states", "program": "our DFT code", "known_error": "In our tests on 61 crystals, our DFT code and VASP agreed within 0.05 eV on a centre and 1 point on a share nine times in ten, but another choice of orbitals often changes a share by 10 to 60% of itself, and typically moves a centre by 0.1 eV, or by 0.3 for an early metal's d and 0.7 for a metal's p."}, "notes": ["Our DFT code projects the states on free atoms' orbitals, made orthogonal by Löwdin's method, and our own script averages over energy, so counts and shares are approximate.", "A shell's centre is the mean energy of the middle 80% of its filled states, over all its element's atoms, and its marks are the means around their 10% and 90% points. Its count includes its share of the bonds, so a formally empty shell has one too.", "In our tests against measurement (in arXiv:1505.05245 and arXiv:2007.11150), r²SCAN put the d states of Zn and Cd 1.6 to 3.2 eV too high.", "Energies are from the Fermi level, and states are counted down to −17 eV. A shell may have gaps between its marks, so its centre is a mean and needn't be a level. Weight in a distant band can pull a mark far out, and the centre too.", "Densities of states are of both spins, and are converged to about 5%, except beside narrow peaks and in dips. Those at the Fermi level are averaged over about 0.1 eV, so beside a steep edge they take in its tail.", "The rest of the states lies in shells that aren't named, such as most elements' outer s, or in no orbital, as between the atoms. Most metals' empty p shells aren't projected on, so their neighbours' counts and shares take in part of that weight.", "The empty d shell of Sr is projected on for the shares, and not for the counts.", "The d shell of Sr is wide enough to take in part of the neighbours' states, so its weight at the Fermi level can be too high.", "These states are calculated without spin–orbit coupling, which would split Bi 6p."], "structure": {"cell": {"a": 4.609, "c": 7.793}, "sites": [["Sr", "1a", 0, 0, 0], ["Zn", "2d", "1/3", "2/3", 0.3684], ["Bi", "2d", "1/3", "2/3", 0.7328]], "relaxed_in": "r²SCAN+rVV10", "starting_structure": "a calculated one from the Open Quantum Materials Database"}, "values": {"filled_shells": {"Zn 3d": {"electrons_per_atom": 10.0, "centre_eV": -7.63, "lower_mark_eV": -7.7, "upper_mark_eV": -7.5}, "Bi 6s": {"electrons_per_atom": 1.8, "centre_eV": -11.24, "lower_mark_eV": -11.7, "upper_mark_eV": -7.9}, "Bi 6p": {"electrons_per_atom": 4.7, "centre_eV": -2.54, "lower_mark_eV": -5.0, "upper_mark_eV": -1.0}}, "states_at_the_fermi_level_per_eV_per_atom": 0.052, "mean_states_per_eV_per_atom_in_ranges_from_the_fermi_level": {"−1.5 to 0 eV": 0.39, "−0.3 to 0 eV": 0.077, "0 to 0.3 eV": 0.031, "0 to 1.5 eV": 0.22}, "shares_at_the_fermi_level_percent": {"Bi 6p": 69, "Sr 4d": 5, "Bi 6s": 3, "Zn 3d": 2, "the rest": 22}, "states_at_the_fermi_level_per_eV_per_atom_of_its_element": {"Sr 4d": 0.012, "Zn 3d": 0.002, "Bi 6s": 0.003, "Bi 6p": 0.09}}, "ground_state": {"method": "r²SCAN+rVV10", "program": "our DFT code", "energy_above_hull_meV_per_atom": 57, "magnetic_order": "none"}, "notes_on_the_results": {"notes": ["Within 1.5 eV of the Fermi level the density of states, per eV and atom and averaged over about 0.1 eV, is highest (0.86) at −1.35 eV. It stays above half of that from −2.83 to −0.98 eV, which reaches beyond those 1.5 eV. Within 1.5 eV of the Fermi level it is lowest (0.024) at +0.25 eV."]}, "run_times": {"this_property": ["Our DFT code, r²SCAN+rVV10 single point with density of states, 2 runs (5 atoms, 405 k-points, 2,601-point k-mesh for the density of states): 11 to 12 s each on 16 vCPUs (AMD EPYC).", "Of these, the runs added for the analysis of the shells (methods run: r²SCAN+rVV10) used 3.2 vCPU-minutes.", "Of these, the runs added for the analysis of the Fermi level (methods run: r²SCAN+rVV10) used 2.9 vCPU-minutes.", "A calculation may also rest on runs that weren't added for it."]}}